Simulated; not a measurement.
{"formula": "Nb2CTeSe", "space_group": "P3m1", "property": "electron–phonon coupling and superconductivity", "method": {"name": "Harmonic phonons and their coupling to the electrons by linear response in r²SCAN, without spin–orbit coupling, and then the isotropic Eliashberg equations, with an assumed μ* of 0.13, the conventional value (arXiv:cond-mat/9604124), which we take at the phonons' root mean square energy", "program": "dft", "known_error": "In our tests on 39 superconductors it gave 0.3 to 5.5 times the measured transition temperature, and typically 1.3 times, on 20 its λ was typically 1.5 times the value inferred from experiment, and a few metals that hardly superconduct, or don't, got transitions of up to 12 K."}, "notes": ["The mesh of phonons stands for a supercell 15 Å wide. The electrons' smearing of 0.4 eV, with which the phonons were calculated, can hide a weak charge-density wave. For the sums over the Fermi surface, the phonons and their coupling were interpolated onto a much denser mesh.", "With an eighth of the points on the mesh for the Fermi surface, λ comes out within 1%. The full mesh's density of states is within 3% of the converged one. The phonons' own mesh wasn't refined. At q = (0, 0, 0.5) and q = (0.5, 0, 0.5) in the reciprocal axes of the cell that is given, where a distortion would double the primitive cell, the phonons are merely interpolated, so an instability there could be missed.", "A transition temperature of zero means that none was found down to 0.1 K."], "structure": {"cell": {"a": 3.366, "c": 9.425}, "sites": [["Nb", "1a", 0, 0, 0], ["Nb", "1b", "1/3", "2/3", 0.2412], ["C", "1c", "2/3", "1/3", 0.1241], ["Te", "1a", 0, 0, 0.4612], ["Se", "1b", "1/3", "2/3", 0.8139]], "relaxed_in": "r²SCAN+rVV10", "starting_structure": "a calculated one from the Open Quantum Materials Database"}, "values": {"electron_phonon_coupling_lambda": 0.31, "lambda_by_the_element_that_moves": {"Nb": 0.16, "C": 0.02, "Te": 0.07, "Se": 0.06}, "three_lowest_branches_share_of_lambda_percent": 18, "most_strongly_coupled_share_of_the_zone_that_gives_half_of_lambda_percent": 12, "superconducting_temperature_K": 0.0, "superconducting_temperature_at_other_mu_star_K": {"0.10": 0.13, "0.16": 0}, "superconducting_temperature_anisotropic_K": 0.0, "sommerfeld_coefficient_with_phonon_enhancement_mJ_per_K2_per_mol_of_formula_units": 2.9, "states_of_both_spins_at_fermi_level_per_eV_per_atom": 0.19, "plasma_energy_eV": 1.9, "root_mean_square_fermi_speed_1e6_m_per_s": 0.37, "coupling_weighted_logarithmic_mean_phonon_energy_meV": 20, "coupling_weighted_root_mean_square_phonon_energy_meV": 25, "lambda_times_mean_square_phonon_energy_meV2": 190, "phonon_energy_below_which_half_of_lambda_lies_meV": 18, "highest_phonon_energy_meV": 72}, "ground_state": {"method": "r²SCAN+rVV10", "program": "dft", "energy_above_hull_meV_per_atom": 0, "magnetic_order": "none"}, "notes_on_the_results": {"notes": ["The values aren't for the structure given, but for the one to which it relaxes again in r²SCAN without dispersion forces, where its volume is 3.3% larger and its cell's proportions change by 2%."]}, "run_times": {"this_property": ["r²SCAN single point (5 atoms, 144 k-points): 8 s on 4 vCPUs (Intel Xeon).", "r²SCAN relaxation (5 atoms, 484 k-points, 7 steps): 28 s on 4 vCPUs (Intel Xeon).", "r²SCAN relaxation (5 atoms, 900 k-points, 4 steps): 10 s on 16 vCPUs (Intel Xeon).", "r²SCAN DFPT electron–phonon coupling with its ground state, Boltzmann resistivity and Eliashberg equations (5 atoms, 288 k-points, 36-point q-mesh, 7,776-point fine k- and q-mesh): 22 min on 60 vCPUs (Intel Xeon).", "Together these used 22 vCPU-hours."]}}